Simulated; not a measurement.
{"formula": "Ta9VO25", "space_group": "I-4", "property": "spin–orbit splittings at the band edges", "method": {"name": "r²SCAN with spin–orbit coupling", "program": "dft", "known_error": "In our tests on 11 semiconductors with no atom heavier than tellurium, r²SCAN's split-off energies were typically 5% under the measured ones (in Carrier and Wei, arXiv:cond-mat/0403409), while its gaps are usually too narrow, and its spin splittings have had only one test against measurement (Sakano et al., arXiv:1205.3005)."}, "notes": ["The bands, and so the gap, were made self-consistent with spin–orbit coupling, with no atom moved.", "Coordinates of k are in the reciprocal axes of the conventional cell.", "The remaining notes are on the crystal's structure and ground state.", "In our tests on thirteen oxides of pentavalent V, the gap in r²SCAN was from 13% narrower than the measured one to 30% wider, and more often wider."], "structure": {"cell": {"a": 15.734, "c": 3.828}, "sites": [["Ta", "2a", 0, 0, 0], ["Ta", "8g", 0.1033, 0.2201, 0.9984], ["Ta", "8g", 0.1184, 0.6764, 0.997], ["V", "2c", 0, 0.5, 0.25], ["O", "2b", 0, 0, 0.5], ["O", "8g", 0.0114, 0.7211, 0.9954], ["O", "8g", 0.052, 0.1157, 0], ["O", "8g", 0.0563, 0.4275, 0.4885], ["O", "8g", 0.1128, 0.2524, 0.4975], ["O", "8g", 0.1475, 0.6585, 0.5024], ["O", "8g", 0.1767, 0.7833, 0.0066]], "relaxed_in": "r²SCAN", "starting_structure": "a calculated one from the Materials Project"}, "values": {"r²SCAN_gap_without_the_coupling_eV": 3.03, "r²SCAN_gap_with_the_coupling_eV": 3.02, "valence_top_at": "zone-boundary point k = (0.5, 0.5, 0.5)", "conduction_bottom_at": "near k = (0.33, 0.5, 0)", "valence_spin_splitting_meV": 4, "conduction_spin_splitting_meV": 11, "conduction_spin_splitting_coefficient_α_eV_Å": 0.11}, "ground_state": {"method": "r²SCAN", "program": "dft", "energy_above_hull_meV_per_atom": 0, "magnetic_order": "none"}, "notes_on_the_results": {"notes": ["Without the coupling, neither edge is a threefold level that lies clear of the other bands, so no split-off energy is given.", "Spins at the valence edge: the band's two branches lie 3.6 meV apart. The edge is a valley away from the k-points at which time reversal makes them meet, so it has no linear coefficient.", "Spins at the conduction edge: the band's two branches lie 11 meV apart. The edge lies 0.067 Å⁻¹ from the zone-boundary point k = (0.5, 0.5, 0), where time reversal makes them meet, and 1.8 meV lower than the band there. Near that point they part by 2αk, with a linear coefficient α of 0.11 eV Å along [3 −2 0] and next to nothing across it. The spins keep mostly to one axis, roughly along [2 −1 0]. Their component along it makes up 97% of their squared length, with each direction of k weighted by its splitting squared. By the same measure, Rashba's pattern makes up 1%. The points that are equivalent to it, or nearly, have other axes, and over them all the share is 50%."]}, "run_times": {"this_property": ["r²SCAN+SOC single point with band energies (35 atoms, 24 k-points, with a search for the band edges over many further k-points): 1.7 min on 16 vCPUs (AMD EPYC)."]}}